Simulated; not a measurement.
{"material": "amorphous Si₄₉Al₂₆B₂₅ oxide", "nominal_atomic_percent": {"Al": 9.47, "B": 9.11, "O": 63.57, "Si": 17.85}, "how_its_cells_were_made": "The learned potential PET-MAD-S 1.6 cooled 6 melts of about 99 atoms (starting temperature 4000 to 4500 K) at 110 to 120 K/ps, with its pressure corrected to DFT's, to 45% of their starting temperature, and then to 300 K in a few ps. VASP, in r²SCAN+rVV10 without spin, then relaxed each glass's atoms and volume at 0 K. Springs kept the hot anions from pairing. So fast a quench leaves more disorder than a real glass has, and the composition may really crystallise or unmix.", "cell": "Number 2 of 6. One cell's values scatter about the glass's.", "atoms_in_the_cell": {"Al": 9, "B": 9, "O": 61, "Si": 17}, "structure": {"method": "A learned potential's quench, last relaxed in r²SCAN+rVV10 by our DFT code.", "cubic_cell_side_angstrom": 11.18, "positions_angstrom": {"Al": [[2.22, 10.79, 7.33], [6.59, 7.95, 0.8], [7.07, 1.82, 0.06], [5.88, 10.38, 1.6], [1.96, 4.06, 5.2], [3.43, 4.68, 9.94], [2.64, 2.63, 7.88], [8.35, 6.79, 9.59], [9.39, 3.84, 2.04]], "B": [[7.69, 8.96, 5.35], [7.53, 8.25, 2.96], [4.7, 8.44, 10.64], [3.82, 0.06, 3.11], [4.15, 5.31, 1.57], [0.34, 0.4, 5.59], [4.5, 2.17, 10.27], [7.1, 2.26, 5.09], [6.35, 7.91, 7.22]], "O": [[0.96, 8.72, 9.93], [9.03, 3.54, 3.71], [6.41, 7.13, 2.35], [4.7, 5.36, 8.93], [2.2, 5.54, 4.4], [7.27, 3.47, 5.69], [1.06, 2.2, 8.27], [1.36, 0.86, 4.78], [3.61, 2.9, 9.4], [5.38, 4.84, 2.05], [2.0, 5.32, 9.25], [7.36, 8.58, 6.63], [5.09, 7.75, 6.83], [6.76, 7.31, 8.48], [3.66, 4.81, 0.43], [3.51, 6.35, 2.28], [7.31, 5.4, 9.83], [8.11, 7.42, 0.11], [3.16, 9.5, 6.74], [3.04, 0.87, 2.3], [2.55, 4.21, 6.98], [4.03, 1.13, 11.02], [7.64, 1.13, 5.62], [3.08, 2.87, 4.69], [8.49, 0.59, 3.23], [4.92, 5.89, 4.38], [10.26, 0.76, 5.19], [5.78, 2.55, 10.35], [0.61, 10.86, 6.68], [10.82, 3.01, 1.66], [9.71, 9.79, 10.13], [5.49, 9.33, 0.16], [9.28, 5.16, 5.85], [0.33, 5.63, 7.21], [3.92, 0.34, 4.44], [9.97, 0.98, 8.83], [9.35, 5.46, 1.42], [2.38, 10.79, 9.04], [2.65, 6.9, 7.13], [8.82, 7.74, 2.68], [10.0, 3.46, 7.71], [7.98, 0.61, 10.45], [5.43, 7.19, 10.69], [10.73, 3.04, 10.23], [1.61, 1.88, 0.34], [3.04, 1.23, 6.79], [9.91, 7.35, 9.27], [7.18, 9.27, 1.96], [7.98, 2.7, 1.43], [10.56, 7.8, 0.61], [2.28, 10.41, 0.4], [6.53, 2.23, 3.81], [4.54, 10.23, 2.6], [3.53, 8.59, 10.08], [7.41, 5.47, 3.95], [3.36, 7.85, 4.72], [8.64, 9.92, 5.2], [0.31, 3.67, 5.49], [10.44, 0.75, 0.25], [7.12, 8.37, 4.29], [6.46, 0.85, 1.51]], "Si": [[8.8, 0.29, 4.83], [0.02, 2.19, 0.37], [3.43, 6.42, 3.93], [8.28, 4.43, 4.82], [2.7, 0.77, 0.73], [9.31, 7.05, 1.3], [7.45, 1.64, 2.62], [6.03, 5.78, 3.23], [2.86, 1.36, 5.11], [9.52, 0.22, 10.19], [3.53, 8.03, 6.34], [10.59, 4.45, 6.55], [10.73, 2.42, 8.72], [5.94, 6.13, 9.42], [2.25, 9.67, 10.14], [10.6, 8.43, 10.27], [1.88, 5.61, 7.69]]}}, "density": {"method": "The volume that VASP's r²SCAN+rVV10 gave after the learned potential's quench.", "known_error": "It was 4% from the measured density (root mean square) in 45 oxide glasses and dense films.", "g_per_cm3": 2.13}, "thermal_conductivity": {"method": "Calculated by the harmonic theory of Allen and Feldman, in r²SCAN+rVV10 without spin, by our plane-wave PAW DFT code. That relaxed the cell's atoms again at its volume, to 0.003 eV/Å, and found its force constants by perturbation theory, at 500 eV and Γ. They were interpolated to 4×4×4 wavevectors, with the long-ranged forces of the Born charges. A mode's diffusivity sums its couplings to the others by the heat flux, and we gave that sum's delta function a Gaussian's standard deviation of 1.7 meV, which is four spacings of the lower half of the modes. The modes have Bose–Einstein statistics, and the structure is frozen at every temperature. Anharmonicity, the long free paths of sound waves, any electrons' heat and a film's interfaces are left out.", "known_error": "It usually reads low, and it failed its check on films. For about 55 bulk oxide glasses at room temperature, it gave a median 0.8 of the measured value, and 0.65 to 1.1 for eight in ten. About a quarter of those were measured as diffusivities, which we multiplied by our own heat capacities. For 19 oxide and nitride films the median was 0.8 too, but that range was 0.5 to 1.6, and it predicted the changes between one laboratory's films no better than assuming none. In–Zn and In–Ga–Zn oxides read 0.45 to 0.75, and no oxide of Hf or Zr could be checked. Other temperatures are nearly unchecked, and the cold values can be much lower still, as Si₃N₄'s was at 100 K.", "at_300_k_w_per_m_k": 0.678, "along_x_y_and_z_at_300_k_w_per_m_k": [0.672, 0.681, 0.681], "by_temperature_w_per_m_k": {"100 K": 0.328, "150 K": 0.457, "200 K": 0.552, "250 K": 0.623, "300 K": 0.678, "400 K": 0.755, "500 K": 0.804, "600 K": 0.837}}, "dielectric_response": {"method": "Perturbation theory in r²SCAN+rVV10 by our DFT code, on a shifted 2×2×2 mesh, with the ions' part from the harmonic modes at Γ. One soft mode can dominate that part in a cell.", "known_error": "These weren't themselves checked against measurements. In 356 oxide cells both constants were a median 2% above those of a method in VASP, whose static constant erred by about 25% against measured oxides. That one was 1.6 to 1.8 times too high for five of nine films with much La or Zr, and only 0.4 to 0.6 of the four highest measured constants, those of Nb₂O₅, SrTa₂O₆, LaLuO₃ and a bismuth borate.", "electronic_dielectric_constant": 2.15, "static_dielectric_constant": 3.94, "mean_born_charges_e": {"Al": 2.6, "B": 2.2, "O": -1.57, "Si": 3.08}}, "run_times": ["r²SCAN+rVV10 relaxation, perturbation theory with a field and Allen–Feldman sums in our DFT code (96 atoms): 420 s on 16 vCPUs (AMD EPYC)."]}